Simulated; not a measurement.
{"formula": "Cs2VI2Br4", "space_group": "I4/mmm", "property": "Bader charges", "method": {"name": "r²SCAN+U+rVV10 (U = 1 eV on V), with Bader's analysis of the density", "program": "our DFT code", "known_error": "In our tests on over 100 crystals, our DFT code's and VASP's mean charges of an element differed by 0.01 e in the median, and by about 0.3 e at most, in perchlorates, where our DFT code's match a calculation with all the electrons."}, "notes": ["A Bader charge is not an oxidation state: in a salt it's usually smaller, and in an alloy it also counts how the atoms share the space.", "Our own script averages the atoms' charges, and gives any maximum of the density on a bond between two like atoms of a non-metal or metalloid to those atoms.", "The values leave out spin–orbit coupling.", "The remaining notes are on the crystal's structure and ground state.", "The ground state's two gaps alone don't show whether spin–orbit coupling has inverted the bands.", "In our tests on five chlorides and bromides, the gap in r²SCAN with a U was up to 1.5 eV too narrow.", "With spin–orbit coupling a gap in r²SCAN+U+rVV10 is usually too narrow, unless the bands are inverted, so it needn't be nearer the real one than the gap without.", "r²SCAN+U+rVV10 can choose the wrong magnetic order, or give one to a crystal that really has none.", "A U can give moments to a compound with one d electron that really has none, as it does the metal SrVO₃, and VO₂, whose ions really pair."], "caution": "The crystal's structure or ground state is in some doubt; see the notes after the results.", "structure": {"cell": {"a": 7.772, "c": 10.653}, "sites": [["Cs", "4d", 0, 0.5, 0.25], ["V", "2a", 0, 0, 0], ["I", "4e", 0, 0, 0.2587], ["Br", "8h", 0.2257, 0.2257, 0]], "relaxed_in": "r²SCAN+U+rVV10 (U = 1 eV on V)", "starting_structure": "a calculated one from the Alexandria database"}, "values": {"mean_charges_e": {"Cs": 0.84, "V": 1.68, "I": -0.51, "Br": -0.59}, "mean_basin_volumes_Å3": {"Cs": 37.1, "V": 9.9, "I": 45.4, "Br": 36.7}}, "ground_state": {"method": "r²SCAN+U+rVV10", "program": "our DFT code", "energy_above_hull_meV_per_atom": 80, "magnetic_order": "ferromagnetic", "kind_of_order_is_decided_in_this_method": false}, "notes_on_the_results": {"notes": ["The remaining notes are on the crystal's structure and ground state.", "The magnetic order is undecided, since the lowest states are too close to rank with confidence. The spins lie 7.7 Å or more apart and hardly couple, so they would be paramagnetic at all but the lowest temperatures.", "The gap depends on the order: in r²SCAN+U+rVV10 and on the same k-points, another state, with opposed spins and no net moment, has a gap that is 0.13 eV wider."]}, "run_times": {"this_property": ["Our DFT code, r²SCAN+U+rVV10 single point with Bader charges (9 atoms, 128 k-points, spin-polarised): 34 s on 16 vCPUs (Intel Xeon)."]}}